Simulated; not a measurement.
{"formula": "Zr5Pb3", "space_group": "P6_3/mcm", "property": "plasma frequency and Fermi velocity", "method": {"name": "r²SCAN", "program": "The DFT code and BoltzTraP2 26.3.1", "known_error": "In our tests on 28 metals, its plasma frequencies missed the measured ones by 13% in the median and were mostly too high, most of all in the magnets Fe and FeSn, at 1.7 and 2.6 times the measured."}, "notes": ["BoltzTraP2 interpolated the bands from 324 irreducible k-points. The sums over the Fermi surface are at 300 K, without spin–orbit coupling. The plasma frequency is Drude's, unscreened. All electrons are taken to have one mean free path λ, which isn't calculated. Correlations that make electrons heavier are left out."], "values": {"plasma_frequency_eV": 2.43, "rms_fermi_velocity_1e5_m_per_s": 3.16, "resistivity_times_mean_free_path_1e-16_ohm_m2": 29.0, "lowest_plasma_frequency_eV": 2.0, "highest_plasma_frequency_eV": 3.12, "resistivity_times_mean_free_path_along_best_axis_1e-16_ohm_m2": 19.4, "resistivity_times_mean_free_path_along_worst_axis_1e-16_ohm_m2": 38.4}, "structure": {"cell": {"a": 8.626, "c": 5.863}, "sites": [["Zr", "4d", "1/3", "2/3", 0], ["Zr", "6g", 0.2478, 0, 0.25], ["Pb", "6g", 0.6099, 0, 0.25]], "relaxed_in": "r²SCAN", "starting_structure": "a measured one from the Crystallography Open Database"}, "ground_state": {"method": "r²SCAN", "program": "dft", "energy_above_hull_meV_per_atom": 0, "magnetic_order": "none"}, "notes_on_the_results": {"notes": ["The plasma frequency is 2.00 eV in the ab plane and 3.12 along c, with a root mean square of 2.43. On their own k-mesh, these sums have 0.53 states per eV and atom at the Fermi level.", "The resistivity times λ is 38.4 × 10⁻¹⁶ Ω m² in the ab plane and 19.4 along c, with a harmonic mean of 29.0."]}, "run_times": {"this_property": ["r²SCAN single point with band energies, 7 runs (16 atoms, 175 k-points): from 12 s (bands at 35 k-points) to 51 s (bands at 320 k-points) on 16 vCPUs (AMD EPYC), summing to 3.6 min.", "BoltzTraP2, band interpolation and Boltzmann transport, 4 runs (16 atoms, 10 bands): from 3 s (144 irreducible k-points) to 4 s (324 irreducible k-points) on 4 vCPUs (AMD EPYC), summing to 15 s.", "Together these used 59 vCPU-minutes."]}}